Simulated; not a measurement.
{"formula": "SnGeSe2", "space_group": "Pmc2_1", "property": "Bader charges", "method": {"name": "r²SCAN+rVV10, with Bader's analysis of the density", "program": "our DFT code", "known_error": "In our tests on over 100 crystals, our DFT code's and VASP's mean charges of an element differed by 0.01 e in the median, and by about 0.3 e at most, in perchlorates, where our DFT code's match a calculation with all the electrons."}, "notes": ["Sites are numbered by element in the order of the structure's list, and are given only where an element's atoms differ by 0.05 e or more.", "A Bader charge is not an oxidation state: in a salt it's usually smaller, and in an alloy it also counts how the atoms share the space.", "Our own script averages the atoms' charges, and gives any maximum of the density on a bond between two like atoms of a non-metal or metalloid to those atoms.", "The values leave out spin–orbit coupling."], "caution": "The crystal's structure or ground state is in some doubt; see the notes after the results.", "structure": {"cell": {"a": 3.951, "b": 4.58, "c": 11.187}, "sites": [["Sn", "2a", 0, 0.1354, 0], ["Ge", "2b", 0.5, 0.3762, 0.2366], ["Se", "2a", 0, 0.261, 0.7542], ["Se", "2b", 0.5, 0.2692, 0.4585]], "relaxed_in": "r²SCAN+rVV10", "starting_structure": "a calculated one from the Materials Project"}, "values": {"mean_charges_e": {"Sn": 0.91, "Ge": 0.65, "Se": -0.78}, "charges_of_unlike_sites_e": {"Se1": -0.75, "Se2": -0.81}, "mean_basin_volumes_Å3": {"Sn": 23.5, "Ge": 20.4, "Se": 28.7}}, "ground_state": {"method": "r²SCAN+rVV10", "program": "our DFT code", "energy_above_hull_meV_per_atom": 21, "magnetic_order": "none"}, "notes_on_the_results": {"notes": ["The remaining notes are on the crystal's structure and ground state.", "At its size, the gap in r²SCAN+rVV10 is typically 20 to 40% too narrow, by our tests, and can be under half the real one."]}, "run_times": {"this_property": ["Our DFT code, r²SCAN+rVV10 single point with Bader charges (8 atoms, 192 k-points): 32 s on 4 vCPUs (AMD EPYC)."]}}